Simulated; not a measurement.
{"formula": "Cs6Ho21S34Cl", "space_group": "C2/m", "property": "effective masses", "method": {"name": "r²SCAN+rVV10 without spin–orbit coupling or phonons, as the bare bands' conductivity masses, averaged over each edge's carriers at 300 K", "program": "Our DFT code and BoltzTraP2 26.3.1", "known_error": "We have no test with 4f electrons in the core, and in our tests against HSE06 with spin–orbit coupling, r²SCAN's mean masses were 8% off for the electrons of 12 semiconductors and 13% off for the holes of nine, which were mostly too light."}, "notes": ["A carrier's mass is the harmonic mean over directions.", "The distance to the next band is the least at one k-point, among the states within 0.1 eV of the edge.", "Real 4f levels, which are left out, can lie within the gap, and then take the place of a band edge.", "Coordinates of k are in the reciprocal axes of the conventional cell.", "The remaining notes are on the crystal's structure and ground state.", "Ho is calculated as trivalent, with its 4f electrons held in the core, so their moment and levels are left out. Its PAW file is pslibrary's, regenerated with an added f projector that was set by agreement with VASP.", "The gap in r²SCAN+rVV10 is usually too narrow, but the 4f levels that are left out, above all Pr's and Tb's, can really lie inside a wide gap, and make the real one narrower still."], "values": {"electron_mass_mₑ": 0.61, "electron_masses_by_direction_mₑ": {"at 11° from [101]": 0.55, "along b": 0.62, "at 9° from [10−1]": 0.67}, "electron_density_of_states_mass_mₑ": 1.4, "effective_density_of_conduction_states_at_300_K_per_cm3": 4.4e+19, "conduction_bottom_at": "zone-boundary point k = (0.5, 0.5, −0.5)", "distance_to_the_next_conduction_band_eV": 0.03, "hole_mass_mₑ": 2.7, "hole_masses_by_direction_mₑ": {"along b": 1.5, "normal to the ab plane": 2.5, "along a": 29}, "hole_density_of_states_mass_mₑ": 3.8, "effective_density_of_valence_states_at_300_K_per_cm3": 1.8e+20, "valence_top_at": "zone-boundary point k = (0, 0, 0.5)", "distance_to_the_next_valence_band_eV": 0.01}, "structure": {"cell": {"a": 17.046, "b": 19.401, "c": 12.917, "beta": 128.68}, "sites": [["Cs", "4i", 0.269, 0, 0.4162], ["Cs", "8j", 0.0719, 0.3773, 0.7294], ["Ho", "2a", 0, 0, 0], ["Ho", "4g", 0, 0.1987, 0], ["Ho", "4g", 0, 0.4004, 0], ["Ho", "4h", 0, 0.1002, 0.5], ["Ho", "4i", 0.2569, 0, 0.7429], ["Ho", "8j", 0.1279, 0.2006, 0.3766], ["Ho", "8j", 0.1368, 0.1019, 0.8933], ["Ho", "8j", 0.2456, 0.2088, 0.7511], ["S", "4i", 0.0736, 0, 0.6922], ["S", "4i", 0.1842, 0, 0.061], ["S", "4i", 0.4417, 0, 0.8194], ["S", "8j", 0.0512, 0.1004, 0.1817], ["S", "8j", 0.0607, 0.1938, 0.6889], ["S", "8j", 0.0699, 0.2972, 0.1862], ["S", "8j", 0.183, 0.1041, 0.5632], ["S", "8j", 0.1841, 0.8015, 0.0631], ["S", "8j", 0.1886, 0.2987, 0.5579], ["S", "8j", 0.1894, 0.3999, 0.0763], ["Cl", "2d", 0, 0.5, 0.5]], "relaxed_in": "r²SCAN+rVV10", "starting_structure": "a measured one from the Crystallography Open Database"}, "ground_state": {"method": "r²SCAN+rVV10", "program": "our DFT code", "energy_above_hull_meV_per_atom": 0, "magnetic_order_without_4f_moments": "none"}, "notes_on_the_results": {"notes": ["The conduction band comes within 0.02 eV of its bottom at the zone-boundary point k = (0, 1, 0) too.", "The valence band comes within 0.02 eV of its top at the zone-boundary point k = (0, 1, 0) too."]}, "run_times": {"this_property": ["Our DFT code, r²SCAN+rVV10 single point with band energies, 6 runs (62 atoms, 8 k-points): from 30 s (bands at 14 k-points) to 8.0 min (bands at 320 k-points) on 16 vCPUs (AMD EPYC), summing to 31 min.", "BoltzTraP2, band interpolation and Boltzmann transport (62 atoms, 11 bands, 618 irreducible k-points): 7 s on 4 vCPUs (Intel Xeon).", "Together these used 8.2 vCPU-hours."]}}